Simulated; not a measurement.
{"material": "amorphous Mg₀.₇Ta₀.₃O₁.₄₅ on Ge", "family": "amorphous insulators on silicon, germanium and other cubic channels", "design": {"channel": "Ge", "host": "Mg", "guest": "Ta", "share": 0.3, "nitrogen": 0}, "what": "one cell of amorphous Mg₀.₇Ta₀.₃O₁.₄₅", "formula": "Mg33Ta14O68", "method": "Quenched from the melt with the learned potential PET-MAD, which also gave the vibrations, and relaxed with its cell in r²SCAN (our DFT code). The gap with vibrations is from one snapshot, so its difference from the gap at rest is noisy. A gap is at Γ. It passes over one filled level for every 20 anions, and up to as many empty ones that are spread over fewer than ten atoms. The optical permittivity is from r²SCAN in VASP.", "check_against_measurements": {"summary": "This method failed its check, against internal photoemission from one group on 12 channels and photoemission from seven groups on silicon. Between channels, a change in the insulator's conduction edge over the channel's valence edge was 0.68 eV off (root mean square), where 0.5 was allowed and predicting no change gives 0.70. A change of insulator was 0.69 eV off for electrons, against 0.64, and 0.87 for holes, against 0.92. Without silica, both were about twice as far off as predicting no change. Against internal photoemission, the conduction edges of insulators other than silica lay 0.5 eV too low on silicon, on average, and 0.5 eV too high on germanium. Barriers for holes were 0.7 eV too high on average, and Al₂O₃'s and HfO₂'s on silicon 0.9 to 2.3 eV too high. Nine of the alloy channels weren't compared, SiGe among them. The channel's gap, which the barrier for electrons subtracts, is unchecked, as are the density, the permittivity and the bonds.", "properties": {}}, "caveats": ["By our own rule, a cell is partly crystallised if its cations' strongest Bragg peak is over half a perfect crystal's. Glassy ones have 0.15 to 0.4 of it, and some lie between.", "The hybrid's gaps of these glasses can miss those of real films by about 2 eV either way. Silica's is 9.9 eV against a measured 8.9 (Afanas'ev and Stesmans, 2000)."], "quench_ps": 14.7, "partly_crystallised": false, "density_g_cm3": 5.414, "optical_permittivity_zz": 3.436, "gap_ev": {"r2scan": 4.282, "hse06": 5.426, "dielectric_dependent_pbe0": 6.594, "dielectric_dependent_pbe0_with_vibrations": 6.175}, "cations": {"Mg": {"anions_around": 5.0, "median_bond_angstrom": 2.039}, "Ta": {"anions_around": 5.857, "median_bond_angstrom": 1.981}}, "largest_force_left_ev_angstrom": 0.034, "structure_from_learned_potential": {"lattice_angstrom": [[11.073, 0.0, 0.0], [0.0, 11.073, 0.0], [0.0, 0.0, 11.073]], "sites_fractional": [["O", 0.5167, 0.4445, 0.5128], ["O", 0.4196, 0.2096, 0.5926], ["O", 0.6858, 0.6358, 0.1277], ["O", 0.3733, 0.0285, 0.0224], ["Mg", 0.4475, 0.9391, 0.1714], ["Mg", 0.593, 0.4917, 0.1454], ["Mg", 0.594, 0.8913, 0.4345], ["Mg", 0.5307, 0.7011, 0.6484], ["O", 0.0257, 0.5875, 0.5197], ["Ta", 0.0869, 0.034, 0.7721], ["O", 0.3181, 0.9287, 0.5364], ["Mg", 0.9372, 0.4372, 0.5627], ["Ta", 0.5655, 0.2287, 0.2069], ["O", 0.8399, 0.2776, 0.9265], ["Mg", 0.2273, 0.4138, 0.2476], ["Ta", 0.1001, 0.8598, 0.1516], ["Mg", 0.4858, 0.1588, 0.9184], ["O", 0.0296, 0.0639, 0.409], ["O", 0.2132, 0.2522, 0.1674], ["Mg", 0.9559, 0.7827, 0.9047], ["O", 0.4362, 0.7443, 0.0101], ["Mg", 0.3624, 0.4158, 0.0236], ["O", 0.7231, 0.0335, 0.7454], ["Mg", 0.6663, 0.7511, 0.9963], ["O", 0.4581, 0.3528, 0.1734], ["O", 0.247, 0.9542, 0.7905], ["Mg", 0.33, 0.6673, 0.1525], ["Ta", 0.0779, 0.6232, 0.3547], ["O", 0.8905, 0.7899, 0.4961], ["O", 0.7217, 0.0886, 0.241], ["O", 0.1998, 0.1589, 0.6717], ["O", 0.0322, 0.7007, 0.2072], ["O", 0.093, 0.3954, 0.9106], ["Mg", 0.9425, 0.1603, 0.5358], ["O", 0.1658, 0.6878, 0.6876], ["O", 0.4766, 0.5417, 0.7239], ["O", 0.8133, 0.0499, 0.0214], ["O", 0.1212, 0.7829, 0.4384], ["O", 0.718, 0.3555, 0.2006], ["Mg", 0.8498, 0.1056, 0.8525], ["Mg", 0.8033, 0.212, 0.0919], ["Mg", 0.2909, 0.5638, 0.7051], ["O", 0.6148, 0.8886, 0.1069], ["Ta", 0.7766, 0.9438, 0.1428], ["O", 0.4583, 0.102, 0.2457], ["O", 0.5639, 0.2654, 0.7893], ["O", 0.1439, 0.0323, 0.145], ["O", 0.609, 0.6177, 0.3931], ["Mg", 0.3163, 0.8013, 0.4005], ["O", 0.7323, 0.8269, 0.3243], ["Mg", 0.4664, 0.3697, 0.6717], ["Mg", 0.6595, 0.356, 0.912], ["Ta", 0.2406, 0.141, 0.043], ["O", 0.2558, 0.8255, 0.2139], ["O", 0.6127, 0.2145, 0.035], ["O", 0.3057, 0.4022, 0.4179], ["O", 0.9756, 0.6088, 0.9446], ["O", 0.4081, 0.7628, 0.7662], ["Mg", 0.3479, 0.0572, 0.6673], ["Mg", 0.7872, 0.9027, 0.6312], ["O", 0.253, 0.1563, 0.4206], ["Ta", 0.8905, 0.3925, 0.2603], ["O", 0.925, 0.4598, 0.7357], ["Mg", 0.2756, 0.8238, 0.6722], ["O", 0.902, 0.7472, 0.7268], ["O", 0.3033, 0.5587, 0.8836], ["O", 0.4592, 0.5821, 0.2422], ["O", 0.5226, 0.4842, 0.9756], ["Ta", 0.603, 0.1282, 0.6739], ["O", 0.6611, 0.7874, 0.5649], ["O", 0.6986, 0.2427, 0.5933], ["O", 0.6276, 0.6948, 0.8315], ["Mg", 0.7095, 0.1368, 0.4252], ["Mg", 0.5912, 0.731, 0.2414], ["O", 0.2463, 0.6089, 0.3377], ["O", 0.13, 0.1405, 0.9136], ["Mg", 0.9046, 0.9366, 0.3902], ["O", 0.0692, 0.3095, 0.5303], ["O", 0.9074, 0.46, 0.1032], ["O", 0.114, 0.8109, 0.998], ["O", 0.075, 0.9166, 0.63], ["Mg", 0.7803, 0.5989, 0.7492], ["Mg", 0.3937, 0.9001, 0.8849], ["Ta", 0.4687, 0.6235, 0.882], ["Mg", 0.4394, 0.1407, 0.4257], ["Mg", 0.1456, 0.5573, 0.9702], ["Mg", 0.0934, 0.1545, 0.2751], ["O", 0.817, 0.0305, 0.5078], ["O", 0.4718, 0.8403, 0.3191], ["O", 0.2772, 0.39, 0.6767], ["Ta", 0.9222, 0.4366, 0.9032], ["Mg", 0.1981, 0.2949, 0.8145], ["O", 0.8456, 0.3467, 0.4288], ["O", 0.8661, 0.5861, 0.3303], ["Mg", 0.6794, 0.3848, 0.4863], ["O", 0.06, 0.4526, 0.3082], ["O", 0.9689, 0.9544, 0.8564], ["O", 0.5878, 0.2563, 0.3766], ["O", 0.9416, 0.9227, 0.2156], ["O", 0.4796, 0.0398, 0.7843], ["Mg", 0.1659, 0.9982, 0.4867], ["Ta", 0.7609, 0.674, 0.4419], ["O", 0.3335, 0.2587, 0.9419], ["O", 0.9663, 0.1408, 0.7119], ["O", 0.8323, 0.805, 0.0359], ["Ta", 0.0276, 0.7467, 0.6068], ["O", 0.2461, 0.5187, 0.1085], ["O", 0.9445, 0.2415, 0.2143], ["Mg", 0.8668, 0.6363, 0.1113], ["Ta", 0.2339, 0.2831, 0.5382], ["Ta", 0.4265, 0.5412, 0.4101], ["O", 0.7686, 0.5536, 0.5674], ["O", 0.5689, 0.0444, 0.5181], ["O", 0.7575, 0.4994, 0.8936], ["O", 0.3895, 0.6669, 0.5193]]}, "structure_after_r2scan": {"lattice_angstrom": [[11.178, 0.027, 0.127], [0.027, 10.947, -0.011], [0.127, -0.011, 11.089]], "sites_fractional": [["O", 0.5137, 0.4409, 0.5147], ["O", 0.4356, 0.204, 0.6058], ["O", 0.6851, 0.6319, 0.1263], ["O", 0.3723, 0.0279, 0.026], ["Mg", 0.4449, 0.9344, 0.1708], ["Mg", 0.5909, 0.4883, 0.1475], ["Mg", 0.5786, 0.8857, 0.4331], ["Mg", 0.531, 0.7015, 0.6541], ["O", 0.0237, 0.5892, 0.5152], ["Ta", 0.0857, 0.0379, 0.7709], ["O", 0.3212, 0.9281, 0.5378], ["Mg", 0.932, 0.4412, 0.5592], ["Ta", 0.565, 0.2231, 0.211], ["O", 0.8397, 0.2771, 0.9255], ["Mg", 0.2299, 0.408, 0.2487], ["Ta", 0.0964, 0.8563, 0.1459], ["Mg", 0.49, 0.1576, 0.9225], ["O", 0.0458, 0.073, 0.4064], ["O", 0.2105, 0.2473, 0.1669], ["Mg", 0.9569, 0.7819, 0.9021], ["O", 0.4328, 0.7451, 0.0141], ["Mg", 0.3643, 0.4137, 0.0265], ["O", 0.7241, 0.0327, 0.7414], ["Mg", 0.6691, 0.7495, 0.9957], ["O", 0.4554, 0.3467, 0.1763], ["O", 0.2463, 0.9577, 0.7921], ["Mg", 0.3288, 0.6663, 0.1597], ["Ta", 0.0776, 0.6212, 0.3499], ["O", 0.8831, 0.7909, 0.5001], ["O", 0.7196, 0.0909, 0.2389], ["O", 0.2021, 0.162, 0.6688], ["O", 0.0292, 0.6963, 0.2033], ["O", 0.093, 0.3981, 0.9076], ["Mg", 0.9466, 0.1691, 0.5307], ["O", 0.1633, 0.6871, 0.6823], ["O", 0.483, 0.5403, 0.7278], ["O", 0.8121, 0.0463, 0.0221], ["O", 0.1069, 0.7906, 0.4317], ["O", 0.7175, 0.3586, 0.204], ["Mg", 0.8466, 0.1028, 0.8503], ["Mg", 0.8001, 0.2108, 0.0903], ["Mg", 0.2984, 0.5713, 0.7043], ["O", 0.6159, 0.8861, 0.1112], ["Ta", 0.7759, 0.9417, 0.1466], ["O", 0.4631, 0.0942, 0.2534], ["O", 0.5682, 0.266, 0.7956], ["O", 0.1322, 0.0306, 0.1282], ["O", 0.6072, 0.6127, 0.3941], ["Mg", 0.3066, 0.7987, 0.4022], ["O", 0.7226, 0.8209, 0.3246], ["Mg", 0.4695, 0.3689, 0.6772], ["Mg", 0.6629, 0.358, 0.9129], ["Ta", 0.2393, 0.1408, 0.0374], ["O", 0.2482, 0.829, 0.2096], ["O", 0.615, 0.2153, 0.0387], ["O", 0.3046, 0.4084, 0.4178], ["O", 0.9754, 0.6078, 0.9435], ["O", 0.4001, 0.7583, 0.768], ["Mg", 0.3508, 0.059, 0.6747], ["Mg", 0.7788, 0.9092, 0.6172], ["O", 0.2715, 0.1629, 0.432], ["Ta", 0.8851, 0.3936, 0.2581], ["O", 0.924, 0.4594, 0.7323], ["Mg", 0.2719, 0.8257, 0.6745], ["O", 0.9042, 0.7439, 0.7273], ["O", 0.3053, 0.5552, 0.8843], ["O", 0.4585, 0.5782, 0.2437], ["O", 0.5227, 0.4834, 0.9788], ["Ta", 0.6028, 0.1313, 0.6742], ["O", 0.6542, 0.7874, 0.5627], ["O", 0.6972, 0.2468, 0.5944], ["O", 0.6233, 0.6981, 0.8324], ["Mg", 0.7165, 0.137, 0.423], ["Mg", 0.5887, 0.7261, 0.2403], ["O", 0.2453, 0.6184, 0.3385], ["O", 0.1306, 0.1467, 0.9091], ["Mg", 0.9333, 0.9358, 0.3981], ["O", 0.0703, 0.3167, 0.5301], ["O", 0.9088, 0.458, 0.1018], ["O", 0.1148, 0.801, 0.994], ["O", 0.0783, 0.9193, 0.6284], ["Mg", 0.78, 0.5987, 0.7468], ["Mg", 0.391, 0.8996, 0.8857], ["Ta", 0.4672, 0.6225, 0.8864], ["Mg", 0.4494, 0.1428, 0.4353], ["Mg", 0.146, 0.559, 0.9737], ["Mg", 0.0776, 0.1503, 0.2558], ["O", 0.8303, 0.0359, 0.5003], ["O", 0.4618, 0.8304, 0.3168], ["O", 0.2826, 0.3932, 0.676], ["Ta", 0.924, 0.4369, 0.8992], ["Mg", 0.2024, 0.2988, 0.8144], ["O", 0.8477, 0.3399, 0.4291], ["O", 0.861, 0.5821, 0.3292], ["Mg", 0.6796, 0.3886, 0.4866], ["O", 0.0598, 0.451, 0.3041], ["O", 0.9708, 0.9561, 0.8582], ["O", 0.59, 0.2563, 0.378], ["O", 0.9389, 0.9226, 0.2202], ["O", 0.4816, 0.0366, 0.7892], ["Mg", 0.1782, 0.0152, 0.4914], ["Ta", 0.757, 0.6769, 0.4395], ["O", 0.3352, 0.2591, 0.9393], ["O", 0.968, 0.1435, 0.7089], ["O", 0.834, 0.8033, 0.0373], ["Ta", 0.0269, 0.7482, 0.6047], ["O", 0.2465, 0.5173, 0.1112], ["O", 0.9364, 0.2394, 0.2087], ["Mg", 0.865, 0.6339, 0.1076], ["Ta", 0.2318, 0.2916, 0.5392], ["Ta", 0.4291, 0.5416, 0.4136], ["O", 0.7657, 0.5525, 0.5665], ["O", 0.5799, 0.0411, 0.5169], ["O", 0.7601, 0.5041, 0.8958], ["O", 0.3855, 0.6644, 0.5259]]}, "run_times": ["r²SCAN and HSE06 on the channel's crystal in our DFT code (8 atoms): 44 s on 16 vCPUs (Intel Xeon).", "melt, quench and vibrations of the glass with PET-MAD, 6 runs (115 atoms): 2,219 to 2,625 s each on 4 vCPUs (AMD EPYC).", "r²SCAN relaxation of the glass in our DFT code, 6 runs (115 atoms): 159 to 523 s each on 16 vCPUs (AMD EPYC).", "levels of the glass in our DFT code, once with HSE06 and twice with dielectric-dependent PBE0, 6 runs (115 atoms): 299 to 588 s each on 16 vCPUs (AMD EPYC).", "melt and quench of the insulator on the channel with PET-MAD, 10 runs (251 atoms): 782 to 1,534 s each on 16 vCPUs (AMD EPYC, Intel Xeon).", "r²SCAN relaxation of the stack in our DFT code, 10 runs (251 atoms): 276 to 658 s each on 16 vCPUs (AMD EPYC, Intel Xeon)."]}